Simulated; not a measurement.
{"formula": "Ra2AlAmO5", "space_group": "P2_1", "property": "magnetic ground state among collinear orders", "method": {"name": "r²SCAN", "program": "dft", "known_error": "On compounds of Ce, Yb and the actinides in our tests, it told rightly whether a magnet has a net moment or is an antiferromagnet in 29 of 41, and gave moments to 30 of 43 that have no magnetic order."}, "notes": ["The moments are spins alone, and a site's is that within a sphere whose radius is about 0.4 of its atom's shortest bond.", "A label such as O5 counts that element's sites, in the structure's order.", "The values with spin–orbit coupling rest on a further run, with no atom moved and the spins started along c. All the others leave it out.", "Nearly all the compounds of Am and Ra from which the hull is built are copies of like elements' compounds, so a missing competing phase is likelier than usual.", "A partly filled 5f shell has several states in r²SCAN, and a calculation can end in one that is up to 0.1 eV per atom above the lowest, with another gap and another ranking of the magnetic orders. In our tests against measurement, r²SCAN bound trivalent americium too weakly, by about 0.8 eV for each Am atom, and tetravalent by 0.4. So it can make americium divalent where it really isn't.", "The moments on americium are the spins alone, without the orbital moment. In trivalent americium, the usual kind, the orbital moment cancels the spin, so americium may really have no moment.", "r²SCAN puts the filled 5f levels of americium too high and the empty ones too low, so the real gap may be much wider than r²SCAN's, as it was by 1.5 to 2 eV in our tests of three dioxides.", "The ground state's two gaps alone don't show whether spin–orbit coupling has inverted the bands.", "With spin–orbit coupling a gap in r²SCAN is usually too narrow, unless the bands are inverted, so it needn't be nearer the real one than the gap without."], "caution": "Some of these results are doubtful; see the notes after them.", "structure": {"cell": {"a": 7.433, "b": 6.173, "c": 7.628, "beta": 116.93}, "sites": [["Ra", "2a", 0.1236, -0.0008, 0.3844], ["Ra", "2a", 0.3313, 0.5, 0.1318], ["Al", "2a", 0.1661, 0.9973, 0.8389], ["Am", "2a", 0.3937, 0.4999, 0.6478], ["O", "2a", 0.0952, 0.4973, 0.327], ["O", "2a", 0.2367, -0.0045, 0.0928], ["O", "2a", 0.2664, 0.763, 0.7762], ["O", "2a", 0.2672, 0.2296, 0.7783], ["O", "2a", 0.5005, 0.7559, 0.4957]], "relaxed_in": "r²SCAN", "starting_structure": "a guess, made by putting other elements into another crystal's structure, with its cell estimated from like compounds, by learned potentials and a fit to DFT's volumes"}, "values": {"magnetic_order": "ferromagnetic", "kind_of_order_is_decided_in_this_method": false, "net_moment_μB_per_formula_unit": 6.0, "magnetisation_T": 0.45, "site_moments_μB": {"Am": 5.27, "O5": -0.06}, "with_spin_orbit": {"sizes_of_spin_moments_μB": {"Am": 5.09}, "net_spin_moment_μB_per_formula_unit": 5.84}, "without_it_on_the_same_k_points": {"sizes_of_spin_moments_μB": {"Am": 5.27}, "net_spin_moment_μB_per_formula_unit": 6.0}, "list_of_orders": [{"order": "parallel spins", "energy_meV_per_magnetic_atom": 0}, {"order": "spins opposed in none of the Am–Am pairs at 4.51 Å, all at 5.76 Å and none at 6.08 Å", "energy_meV_per_magnetic_atom": 0.2}, {"order": "spins opposed in none of the Am–Am pairs at 4.51 Å, none at 5.76 Å and all at 6.08 Å", "energy_meV_per_magnetic_atom": 0.7}, {"order": "spins opposed in none of the Am–Am pairs at 4.51 Å, all at 5.76 Å and all at 6.08 Å", "energy_meV_per_magnetic_atom": 0.7}, {"order": "spins opposed in all of the Am–Am pairs at 4.51 Å, none at 5.76 Å and none at 6.08 Å", "energy_meV_per_magnetic_atom": 53}]}, "ground_state": {"method": "r²SCAN", "program": "dft", "energy_above_hull_meV_per_atom": 0}, "notes_on_the_results": {"notes": ["By their coarse meshes of k-points, the list's energies can be several meV off.", "The crystal's relaxation moved far from the starting structure.", "The magnetic order is undecided, since the lowest states are too close to rank with confidence. One of them has opposed spins and no net moment, and the values are for another. The pairs that O bridges at over 140° are Am–O–Am at 4.51 Å (179°).", "This is the lowest state found from 11 collinear starts. The list's distances and energies, per Am, are from rougher runs with fewer k-points, on the structure relaxed from parallel spins. With the two compared states relaxed and with the full k-points, the best other state lies 0.2 meV per Am higher. The list leaves out further states, from +17.3 up."]}}